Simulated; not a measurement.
{"material": "amorphous C₈₁H₁₉ at 2.819 g/cm³", "nominal_atomic_percent": {"C": 81.0, "H": 19.0}, "how_its_cells_were_made": "Learned potentials (NEPs) cooled 6 melts of about 116 atoms (starting temperature 4000 K) at 8.8 to 140 K/ps, at the stated density. Of several coolings of each, the amorphous one of lowest energy was annealed by the learned potential PET-MAD. The amorphous ones were 6 from NEP89. VASP, in r²SCAN+rVV10 without spin, then relaxed each glass's atoms at 0 K. Springs hindered gas molecules from forming while it was hot. The density is an input. So fast a quench leaves far more dangling bonds than a real film has, and the composition may really crystallise or unmix.", "cell": "Number 3 of 6. One cell's values scatter about the glass's.", "atoms_in_the_cell": {"C": 94, "H": 22}, "structure": {"method": "A learned potential's quench, last relaxed in r²SCAN+rVV10 by our DFT code.", "cubic_cell_side_angstrom": 8.786, "positions_angstrom": {"C": [[0.24, 8.64, 8.45], [7.07, 8.29, 2.93], [4.87, 4.32, 3.42], [3.4, 3.18, 1.04], [8.12, 8.25, 7.18], [2.7, 4.31, 1.69], [6.66, 8.75, 7.27], [3.66, 2.15, 4.32], [7.16, 8.48, 1.35], [8.14, 5.99, 2.94], [8.37, 3.72, 5.5], [1.77, 8.27, 8.2], [4.18, 2.6, 1.96], [8.5, 3.12, 1.87], [8.56, 1.24, 0.01], [7.56, 3.84, 6.68], [5.36, 1.74, 2.11], [7.73, 6.64, 5.43], [6.34, 4.12, 3.01], [6.29, 3.06, 6.64], [5.9, 7.93, 0.68], [5.68, 6.37, 2.59], [5.73, 3.08, 5.25], [4.91, 4.36, 5.01], [8.44, 6.44, 0.37], [2.07, 6.76, 8.52], [4.38, 5.66, 2.83], [1.54, 2.91, 3.24], [2.68, 4.92, 4.32], [0.82, 2.1, 6.76], [2.92, 1.0, 3.7], [4.05, 8.55, 6.51], [7.74, 6.84, 6.82], [4.69, 8.05, 4.38], [5.45, 5.72, 5.51], [3.62, 7.27, 6.3], [5.87, 6.37, 0.97], [2.56, 6.69, 1.22], [5.55, 5.82, 7.0], [2.19, 3.94, 7.63], [4.98, 0.33, 5.45], [1.36, 6.85, 4.75], [0.96, 0.96, 5.82], [1.73, 1.51, 3.04], [1.28, 5.32, 4.56], [6.72, 5.96, 4.81], [0.87, 4.55, 8.17], [8.71, 1.64, 1.53], [7.16, 4.27, 0.24], [0.61, 8.08, 2.15], [3.59, 5.6, 1.51], [6.38, 2.18, 1.12], [6.66, 3.04, 4.02], [0.83, 4.42, 5.69], [1.9, 7.29, 2.23], [2.45, 7.26, 3.63], [3.07, 6.36, 7.34], [8.61, 8.76, 5.73], [3.3, 8.5, 3.85], [8.07, 3.2, 4.32], [2.97, 2.89, 8.46], [3.45, 6.15, 3.92], [6.0, 1.72, 3.54], [0.22, 3.55, 3.2], [0.03, 2.28, 7.86], [2.63, 3.88, 3.17], [6.34, 0.29, 5.95], [0.81, 5.87, 8.57], [4.28, 6.75, 5.05], [5.65, 8.58, 8.18], [0.81, 0.79, 2.29], [8.78, 7.49, 4.74], [1.68, 3.25, 6.32], [7.37, 0.5, 5.15], [4.39, 5.48, 7.83], [4.62, 5.64, 0.46], [7.04, 3.51, 1.58], [6.78, 5.58, 3.35], [3.89, 3.19, 3.25], [7.43, 1.13, 0.99], [8.35, 3.73, 8.04], [0.48, 5.07, 3.29], [6.71, 6.17, 7.56], [3.1, 0.1, 8.72], [5.0, 1.74, 4.75], [7.09, 5.81, 0.19], [3.2, 4.91, 7.02], [7.17, 0.77, 3.72], [4.21, 0.07, 7.91], [3.49, 4.3, 5.52], [8.5, 7.83, 0.86], [8.35, 7.49, 3.25], [3.03, 2.87, 5.63], [5.66, 7.76, 3.18]], "H": [[3.57, 2.34, 6.39], [3.19, 0.29, 0.99], [5.0, 8.2, 1.19], [1.17, 5.32, 2.51], [0.66, 5.14, 6.5], [3.83, 2.56, 7.9], [1.94, 0.5, 5.84], [7.29, 4.86, 6.62], [1.85, 8.32, 7.13], [0.94, 1.47, 4.87], [8.17, 5.89, 1.85], [0.34, 3.67, 1.18], [5.51, 3.5, 7.26], [5.04, 0.76, 1.83], [1.75, 4.48, 1.23], [6.25, 4.03, 8.54], [6.45, 2.06, 7.02], [1.8, 7.05, 5.72], [5.85, 2.31, 0.18], [8.06, 1.29, 3.42], [5.08, 8.34, 2.52], [2.33, 2.01, 8.53]]}}, "density": {"method": "It's an input.", "g_per_cm3": 2.82}, "pressure": {"method": "The static pressure at that density, in r²SCAN+rVV10 by our DFT code.", "known_error": "It was within 1.5 GPa of VASP's in 19 films. It depends on the quench, and isn't a prediction of a deposited film's stress.", "caution": "Some of these results are doubtful; see the notes after them.", "gpa": 12.3, "notes_on_the_results": {"caution": ["At this density the quenched network is strongly compressed, so the values below aren't those of a film that is free of stress."]}}, "thermal_conductivity": {"method": "Calculated by the harmonic theory of Allen and Feldman, in r²SCAN+rVV10 without spin, by our plane-wave PAW DFT code. That relaxed the cell's atoms again at its volume, to 0.003 eV/Å, and found its force constants by perturbation theory, at 500 eV and the k-point (¼, ¼, ¼). They were interpolated to 4×4×4 wavevectors. The long-ranged forces of the Born charges are left out in this cell, where the filled and empty levels at that k-point, which may be a defect's, lie within 0.5 eV, and the levels there are smeared by 0.05 eV. A mode's diffusivity sums its couplings to the others by the heat flux, and we gave that sum's delta function a Gaussian's standard deviation of 2.9 meV, which is four spacings of the lower half of the modes. The modes have Bose–Einstein statistics, and the structure is frozen at every temperature. Anharmonicity, the long free paths of sound waves, any electrons' heat and a film's interfaces are left out.", "known_error": "It failed its check, and can read far too low. For 17 films of silicon nitride, silicon and carbon at room temperature, it gave a median 0.7 of the measured value, and 0.4 to 1.0 for eight in ten. It told them apart no better than one constant does. Hydrogenated silicon came out at a third of the measured value, and a bulk diamond-like carbon at under a tenth. Three carbon films read 0.8 to 1.5 at room temperature, and 0.4 to 0.9 at 100 K.", "cautions": ["Some of these results are doubtful; see the notes after them."], "at_300_k_w_per_m_k": 1.94, "along_x_y_and_z_at_300_k_w_per_m_k": [2.08, 1.81, 1.93], "by_temperature_w_per_m_k": {"100 K": 0.438, "150 K": 0.83, "200 K": 1.23, "250 K": 1.61, "300 K": 1.94, "400 K": 2.44, "500 K": 2.79, "600 K": 3.02}, "notes_on_the_results": {"cautions": ["In this cell, halving or doubling the Gaussian changes the value at 300 K by 15%.", "In this cell, halving or doubling the Gaussian changes the value at 100 K by 47%."]}}, "run_times": ["r²SCAN+rVV10 relaxation, perturbation theory and Allen–Feldman sums in our DFT code (116 atoms): 336 s on 16 vCPUs (AMD EPYC)."]}